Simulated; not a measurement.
{"formula": "Ba4AlNbO8", "space_group": "Cmmm", "property": "orbital make-up of the electronic states", "method": {"name": "r²SCAN, with Löwdin's projections of the states", "program": "our DFT code", "known_error": "In our tests on 61 crystals, our DFT code and VASP agreed within 0.05 eV on a centre and 1 point on a share nine times in ten, but another choice of orbitals often changes a share by 10 to 60% of itself, and typically moves a centre by 0.1 eV, or by 0.3 for an early metal's d and 0.7 for a metal's p."}, "notes": ["Our DFT code projects the states on free atoms' orbitals, made orthogonal by Löwdin's method, and our own script averages over energy, so counts and shares are approximate.", "A shell's centre is the mean energy of the middle 80% of its filled states, over all its element's atoms, and its marks are the means around their 10% and 90% points. Its count includes its share of the bonds, so a formally empty shell has one too.", "What a shell has below the lowest energy that is counted, as in the 2s bands of N, O and F, is left out, so its count can be short.", "Energies are from the valence-band top, and states are counted down to −12 eV, or −17 for Ba 5p. A shell may have gaps between its marks, so its centre is a mean and needn't be a level. Weight in a distant band can pull a mark far out, and the centre too.", "The shares of the highest filled and the lowest empty state are means over any states that are degenerate with them. Those within 0.3 eV can differ, since a flatter band nearby can outweigh that state.", "The rest of the states lies in shells that aren't named, such as most elements' outer s, or in no orbital, as between the atoms. Most metals' empty p shells aren't projected on, so their neighbours' counts and shares take in part of that weight.", "The empty d shell of Ba is projected on for the shares, and not for the counts.", "The d shell of Ba is wide enough to take in part of the neighbours' states, so its weight in the filled states can be too high.", "These states are calculated without spin–orbit coupling, which would split Ba 5p.", "The remaining notes are on the crystal's structure and ground state.", "In a wide-gap oxide of Ti, V, Nb, Ta, Mo or W, the gap in r²SCAN is typically 0 to 15% below the measured edge of absorption, by our tests."], "structure": {"cell": {"a": 5.666, "b": 13.356, "c": 5.657}, "sites": [["Ba", "4i", 0, 0.3518, 0], ["Ba", "4j", 0, 0.1442, 0.5], ["Al", "2a", 0, 0, 0], ["Nb", "2c", 0.5, 0, 0.5], ["O", "4i", 0, 0.1443, 0], ["O", "4j", 0, 0.349, 0.5], ["O", "8o", 0.2504, 0, 0.2502]], "relaxed_in": "r²SCAN", "starting_structure": "a calculated one, made by putting other elements into a structure from the Materials Project or the Crystallography Open Database and relaxing it with the learned potential PET-OMat"}, "values": {"filled_shells": {"Ba 5p": {"electrons_per_atom": 5.9, "centre_eV": -10.87, "lower_mark_eV": -11.3, "upper_mark_eV": -9.6}, "Al 3p": {"electrons_per_atom": 0.7, "centre_eV": -3.59, "lower_mark_eV": -6.5, "upper_mark_eV": -1.5}, "Nb 4d": {"electrons_per_atom": 2.7, "centre_eV": -3.78, "lower_mark_eV": -6.2, "upper_mark_eV": -2.7}, "O 2p": {"electrons_per_atom": 5.2, "centre_eV": -1.99, "lower_mark_eV": -4.3, "upper_mark_eV": -0.5}}, "shares_within_0.3_eV_of_the_valence_band_top_percent": {"O 2p": 91, "Ba 5d": 3, "the rest": 5}, "shares_within_0.3_eV_of_the_conduction_band_bottom_percent": {"Nb 4d": 56, "Ba 5d": 22, "O 2p": 18, "the rest": 4}, "shares_of_the_highest_filled_state_percent": {"O 2p": 92, "Ba 5d": 2, "Al 3p": 1, "the rest": 6}, "shares_of_the_lowest_empty_state_percent": {"Nb 4d": 45, "Ba 5d": 37, "O 2p": 15, "the rest": 2}}, "ground_state": {"method": "r²SCAN", "program": "our DFT code", "energy_above_hull_meV_per_atom": 20, "magnetic_order": "none"}, "notes_on_the_results": {"notes": ["The highest energy at which Ba 5p holds most of the states is −10.46 eV, and the next band begins 4.45 eV above that.", "The remaining notes are on the crystal's structure and ground state.", "The crystal lies 20 meV per atom above another structure of this formula, one built by analogy with a form of Sr₄AlNbO₈, in space group P2_1/c."]}, "run_times": {"this_property": ["Our DFT code, r²SCAN single point with density of states, 2 runs (14 atoms, 5×5×5 k-mesh, 1,210-point k-mesh for the density of states): 27 s each on 16 vCPUs (AMD EPYC).", "Of these, the runs added for the analysis of the shells (methods run: r²SCAN) used 7.2 vCPU-minutes.", "Of these, the runs added for the analysis of the band edges (methods run: r²SCAN) used 7.2 vCPU-minutes.", "A calculation may also rest on runs that weren't added for it."]}}